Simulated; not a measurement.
{"formula": "Yb2Zn17", "space_group": "R-3m", "property": "Bader charges", "method": {"name": "r²SCAN, with Bader's analysis of the density", "program": "our DFT code", "known_error": "In our tests on over 100 crystals, our DFT code's and VASP's mean charges of an element differed by 0.01 e in the median, and by about 0.3 e at most, in perchlorates, where our DFT code's match a calculation with all the electrons."}, "notes": ["Sites are numbered by element in the order of the structure's list, and are given only where an element's atoms differ by 0.05 e or more.", "A Bader charge is not an oxidation state: in a salt it's usually smaller, and in an alloy it also counts how the atoms share the space.", "Our own script averages the atoms' charges, and gives any maximum of the density on a bond between two like atoms of a non-metal or metalloid to those atoms.", "Electrons between the atoms, as in an electride, count as an atom's unless the density has a maximum there.", "The values leave out spin–orbit coupling.", "The remaining notes are on the crystal's structure and ground state.", "r²SCAN binds trivalent Yb too weakly, by about 0.6 eV for each Yb atom beyond its usual error, and divalent YbCl₂ by 0.4, in our tests against measurement. It also puts Yb's filled 4f levels too high, which narrows the gap of a compound of divalent Yb or closes it."], "caution": "The crystal's structure or ground state is in some doubt; see the notes after the results.", "structure": {"cell": {"a": 8.869, "c": 12.977}, "sites": [["Yb", "6c", 0, 0, 0.3368], ["Zn", "6c", 0, 0, 0.1001], ["Zn", "9d", 0.5, 0, 0.5], ["Zn", "18f", 0.2975, 0, 0], ["Zn", "18h", 0.1626, 0.8374, 0.4862]], "relaxed_in": "r²SCAN", "starting_structure": "a measured one from the Crystallography Open Database"}, "values": {"mean_charges_e": {"Yb": 1.38, "Zn": -0.16}, "charges_of_unlike_sites_e": {"Zn1": -0.11, "Zn2": -0.14, "Zn3": -0.16, "Zn4": -0.2}, "mean_basin_volumes_Å3": {"Yb": 16.6, "Zn": 15.4}}, "ground_state": {"method": "r²SCAN", "program": "our DFT code", "energy_above_hull_meV_per_atom": 0, "magnetic_order": "none"}, "notes_on_the_results": {"notes": ["The remaining notes are on the crystal's structure and ground state.", "Its volume ends 5% smaller than in the measured structure from which it began, which is beyond the usual error.", "Spin–orbit coupling takes the ground state's density of states at the Fermi level from 0.45 to 0.63 per eV per atom. So large a change may come from a sharp peak, and is then unreliable."]}, "run_times": {"this_property": ["Our DFT code, r²SCAN single point with Bader charges (19 atoms, 400 k-points): 34 s on 16 vCPUs (AMD EPYC)."]}}